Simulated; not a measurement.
{"formula": "CeS", "space_group": "Fm-3m", "property": "relaxed structure and ground state", "method": {"name": "PBE", "program": "dft", "in_general": "The crystal is relaxed with density functional theory in a plane-wave PAW code, using PBE, a GGA functional, with spin. DFT starts from a learned potential's guess (PET-MAD or PET-OMat) where that lies near the starting structure, and from the starting structure too where the guess goes far. A few collinear magnetic orders are tried wherever a moment survives, and the relaxation keeps the starting symmetry unless such an order lowers it. All this is at 0 K, for perfectly ordered crystals, without zero-point energy, spin–orbit coupling, a Hubbard U or long-range dispersion forces.", "caveats": ["The ground state's runs didn't search the filling of the open d or f shell, so a state of lower energy, perhaps with a gap, may have been missed."]}, "notes": ["Ce's 4f electrons are in the valence. Functionals often place such levels poorly, and we haven't tested PBE on them."], "structure": {"cell": {"a": 5.698}, "sites": [["Ce", "4a", 0, 0, 0], ["S", "4b", 0.5, 0.5, 0.5]], "relaxed_in": "PBE", "starting_structure": "a measured one from the Crystallography Open Database", "before_relaxation": {"space_group": "Fm-3m", "cell": {"a": 5.778}, "sites": [["Ce", "4a", 0, 0, 0], ["S", "4b", 0.5, 0.5, 0.5]]}}, "values": {"volume_Å3_per_atom": 23.12, "density_g_per_cm3": 6.18, "formation_energy_eV_per_atom": -2.057, "band_gap_eV": 0.0, "magnetic_order": "antiferromagnetic", "net_spin_moment_μB_per_formula_unit": 0.0, "largest_atomic_spin_moment_μB": 0.51}, "measured": ["Measured at an unlisted temperature: a = 5.778 Å (Wyckoff, Crystal Structures, volume 1, 1963; COD 9008614). The relaxed volume is 4.1% smaller."], "notes_on_the_results": {"notes": ["Relaxed CeS: space group Fm-3m, 2 atoms in the primitive cell, 23.12 Å³ per atom, 6.18 g/cm³", "Neighbours: Ce has 6 S at 2.85 Å [CeS₆ octahedron]. S has 6 Ce at 2.85 Å.", "Formation energy: −2.057 eV per atom, from fcc Ce (space group Fm-3m) and orthorhombic S₈ (space group Fddd).", "Magnetism: undecided, since the lowest states are too close to rank with confidence. The results here are for one of them, which is antiferromagnetic, with no net moment. Spins are opposed in 2/3 of the Ce–Ce pairs at 4.03 Å and in none at 5.70 Å. The spins form alternating (100) layers, 2.8 Å apart. The pairs that S bridges at over 140° are Ce–S–Ce at 5.70 Å (180°), all parallel. The moments within atomic spheres, whose radii are about 0.4 of each atom's shortest bond and so grow with it, are Ce ±0.51 μB. A first search missed these moments, which only some starts reach. DFT often gives such a metal moments that the real one lacks, so these may not be real.", "This is the lowest state found from six collinear starts. On the structure relaxed from parallel spins, rougher runs with fewer k-points give the states these energies in meV per Ce, by the share of Ce–Ce pairs that are opposed: this order (2/3 at 4.02 Å and none at 5.69 Å), −3.0; half at 4.02 Å and all at 5.69 Å, −1.7; no moments, 0. With each relaxed and with the full k-points, this state lies 3.7 meV per Ce below the state without moments.", "Band gap (PBE): none, so it is a metal. The density of states at the Fermi level, averaged over about 0.1 eV, is 1.94 per eV per atom."]}, "run_times": {"this_calculation": ["PBE single point, 12 runs: from 1 s (2 atoms, 11×11×11 k-mesh, light settings) to 17 s (4 atoms, 864 k-points, spin-polarised, light settings) on 4 vCPUs, summing to 80 s.", "PBE relaxation, 6 runs (2 atoms): from 4 s (2,000 k-points, spin-polarised, 2 steps) to 28 s (2,000 k-points, spin-polarised, 4 steps) on 4 vCPUs, summing to 65 s.", "PBE relaxation (4 atoms, 2,744 k-points, spin-polarised, 5 steps): 40 s on 16 vCPUs (AMD EPYC).", "PBE single point with band energies (4 atoms, 2,744 k-points, bands at 205 k-points, spin-polarised): 66 s on 4 vCPUs (Intel Xeon).", "Together these used 25 vCPU-minutes."]}}